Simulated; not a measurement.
{"formula": "U2Mo3Si4", "space_group": "P2_1/c", "property": "relaxed structure and formation energy", "method": {"name": "r²SCAN", "program": "dft", "known_error": "On compounds of Pa to Cm in our tests, with or without rVV10, it missed over 50 measured formation enthalpies by 0.07 to 0.08 eV per atom and 147 volumes by 2.2% on average."}, "notes": ["A learned potential took the relaxation's first steps, and DFT finished it. No distortion of lower symmetry was looked for, except any that an order of spins or orbitals brings, so the crystal may be unstable against one.", "The values with spin–orbit coupling rest on a further run, with no atom moved and the spins started along c. All the others leave it out. With Pa to Cm we haven't tested the coupling's effect on the formation energy, which can differ much between functionals.", "The hull is built from a list of measured and predicted phases of these elements, in the same method. Most of those were relaxed by a learned potential and then loosely by DFT, which in a few left the potential's cell as it was.", "In our tests the cohesive energies of 22 transition metals missed by 0.4 eV per atom on average, and a compound carries its elements' errors in proportion.", "In our tests the cohesive energies of Th to Cm missed by up to 1 eV per atom.", "The states at the Fermi level are averaged over about 0.1 eV.", "A label such as Mo1 counts that element's sites, in the structure's order.", "Our list of phases has no other structure of this formula, so none was compared.", "A partly filled 5f shell has several states in r²SCAN, and a calculation can end in one that is up to 0.1 eV per atom above the lowest, with another gap and another ranking of the magnetic orders. In our tests, r²SCAN's volumes for metals with moments on uranium ran from 4% too small to 7% too large.", "The moments on uranium are the spins alone, without the orbital moment, which opposes the spin and is usually as large or larger. The real moments on uranium, and their order, may be quite different, and in many such metals they vanish.", "Uranium has no stable isotope, so this crystal is radioactive.", "DFT can miss strong correlation in the 5f bands of uranium, so the real states at the Fermi level may be quite different.", "r²SCAN can give a metal moments that are too large, or that the real one lacks, and can choose the wrong order."], "structure": {"cell": {"a": 6.901, "b": 6.935, "c": 6.729, "beta": 109.41}, "sites": [["U", "4e", 0.3116, 0.1659, 0.4412], ["Mo", "2a", 0, 0, 0], ["Mo", "4e", 0.2569, 0.6648, 0.2464], ["Si", "4e", 0.0036, 0.6332, 0.8689], ["Si", "4e", 0.4079, 0.5435, 0.6265]], "relaxed_in": "r²SCAN", "before_relaxation": {"source": "a calculated one from the Materials Project", "space_group": "P2_1/c", "cell": {"a": 6.9, "b": 6.931, "c": 6.726, "beta": 109.42}, "sites": [["U", "4e", 0.3116, 0.1656, 0.4413], ["Mo", "2a", 0, 0, 0], ["Mo", "4e", 0.2573, 0.6649, 0.2463], ["Si", "4e", 0.0032, 0.6333, 0.8688], ["Si", "4e", 0.4079, 0.5434, 0.6264]]}}, "values": {"formation_energy_eV_per_atom": -0.482, "energy_above_hull_meV_per_atom": 0, "cohesive_energy_eV_per_atom": 5.65, "band_gap_eV": 0.0, "states_at_fermi_level_per_eV_per_atom": 0.64, "unenhanced_sommerfeld_coefficient_mJ_per_K2_per_mol_of_atoms": 1.5, "density_g_per_cm3": 9.58, "volume_Å3_per_atom": 16.87, "magnetic_order": "ferromagnetic", "kind_of_order_is_decided_in_this_method": true, "net_moment_μB_per_formula_unit": 4.21, "formation_energy_with_spin_orbit_eV_per_atom": -0.506, "band_gap_with_spin_orbit_eV": 0.0, "states_at_fermi_level_with_spin_orbit_per_eV_per_atom": 0.62, "dimensions_of_bonding": 3, "is_polar": false, "nearest_neighbours_Å": {"Si–Si": 2.51, "Mo–Si": 2.53, "U–Si": 2.82}, "neighbours": {"U": "7 Si at 2.82 to 3.03 Å, 4 Mo (1 at 3.18, 2 at 3.24 and 1 at 3.27 Å) and 3 U (1 at 3.36 and 2 at 3.56 Å)", "Mo1": "6 Si (2 at 2.64, 2 at 2.67 and 2 at 2.70 Å), 4 Mo at 3.06 Å and 4 U (2 at 3.24 and 2 at 3.27 Å)", "Mo2": "6 Si at 2.53 to 2.68 Å, 2 Mo at 3.06 Å and 2 U at 3.18 and 3.24 Å", "Si1": "1 Si at 2.57 Å, 5 Mo at 2.57 to 2.70 Å and 3 U (1 at 2.83, 1 at 2.87 and 1 at 2.89 Å)", "Si2": "1 Si at 2.51 Å, 4 Mo at 2.53 to 2.67 Å and 4 U at 2.82 to 3.03 Å"}, "lowest_mixture_of_other_formulas": [{"formula": "UMoSi", "space_group": "Pnma", "share_of_atoms": 0.667, "formation_energy_eV_per_atom": -0.399, "structure_is_from": "OQMD"}, {"formula": "MoSi2", "space_group": "I4/mmm", "share_of_atoms": 0.333, "formation_energy_eV_per_atom": -0.471, "structure_is_from": "the Materials Project"}], "energy_above_that_mixture_meV_per_atom": -59}, "notes_on_the_results": {"notes": ["The formation energy is relative to α-U, bcc Mo and diamond Si.", "The relaxed crystal is itself among the listed phases, one from the Materials Project, and the Materials Project or the COD lists a sample in its space group."]}, "run_times": {"relaxation_and_ground_state": ["The learned potential PET-OMat, first guess at the structure, which DFT may not use (18 atoms): 8 s on 4 vCPUs (AMD EPYC).", "r²SCAN single point (18 atoms, 36 k-points, spin-polarised): 1.9 min on 4 vCPUs (AMD EPYC).", "r²SCAN single point, 23 runs: from 28 s (18 atoms, 150 k-points, light settings) to 6.6 min (36 atoms, 72 k-points, spin-polarised, light settings) on 16 vCPUs (AMD EPYC), summing to 59 min.", "r²SCAN relaxation, 3 runs (spin-polarised): from 6.3 min (18 atoms, 150 k-points, 7 steps) to 12 min (36 atoms, 72 k-points, 6 steps) on 16 vCPUs (AMD EPYC), summing to 28 min.", "r²SCAN single point with band energies (18 atoms, 320 k-points, bands at 224 k-points, spin-polarised): 4.0 min on 16 vCPUs (AMD EPYC).", "r²SCAN single point with density of states (18 atoms, 72 k-points, 576-point k-mesh for the density of states, spin-polarised): 93 s on 16 vCPUs (AMD EPYC).", "r²SCAN+SOC single point with density of states (18 atoms, 72 k-points, 576-point k-mesh for the density of states): 12 min on 16 vCPUs (AMD EPYC).", "Together these used 28 vCPU-hours."]}}